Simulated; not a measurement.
{"formula": "LaMg3Ag", "space_group": "Pnma", "property": "orbital make-up of the electronic states", "method": {"name": "r²SCAN, with Löwdin's projections of the states", "program": "our DFT code", "known_error": "In our tests on 61 crystals, our DFT code and VASP agreed within 0.05 eV on a centre and 1 point on a share nine times in ten, but another choice of orbitals often changes a share by 10 to 60% of itself, and typically moves a centre by 0.1 eV, or by 0.3 for an early metal's d and 0.7 for a metal's p."}, "notes": ["Our DFT code projects the states on free atoms' orbitals, made orthogonal by Löwdin's method, and our own script averages over energy, so counts and shares are approximate.", "A shell's centre is the mean energy of the middle 80% of its filled states, over all its element's atoms, and its marks are the means around their 10% and 90% points. Its count includes its share of the bonds, so a formally empty shell has one too.", "Energies are from the Fermi level, and states are counted down to −12 eV, or −17 for La 5d. A shell may have gaps between its marks, so its centre is a mean and needn't be a level. Weight in a distant band can pull a mark far out, and the centre too.", "Densities of states are of both spins, and are converged to about 5%, except beside narrow peaks and in dips. Those at the Fermi level are averaged over about 0.1 eV, so beside a steep edge they take in its tail.", "The d shell of La is wide enough to take in part of the neighbours' states, so its weight in the filled states and at the Fermi level can be too high.", "The f shell of La is empty in the free atom, so its count is mixed in from other states, and its weight in the filled states and at the Fermi level depends much on the projection."], "caution": "Some of these results are doubtful; see the notes after them.", "structure": {"cell": {"a": 9.394, "b": 4.374, "c": 12.314}, "sites": [["La", "4c", 0.1692, 0.25, 0.0047], ["Mg", "4c", 0.055, 0.25, 0.4158], ["Mg", "4c", 0.3529, 0.25, 0.2838], ["Mg", "4c", 0.3957, 0.25, 0.7309], ["Ag", "4c", 0.1301, 0.25, 0.6343]], "relaxed_in": "r²SCAN", "starting_structure": "a calculated one from the Alexandria database"}, "values": {"filled_shells": {"La 5d": {"electrons_per_atom": 2.7, "centre_eV": -1.16, "lower_mark_eV": -3.6, "upper_mark_eV": -0.2}, "La 4f": {"electrons_per_atom": 0.1, "centre_eV": -0.81, "lower_mark_eV": -3.5, "upper_mark_eV": -0.1}, "Ag 4d": {"electrons_per_atom": 9.8, "centre_eV": -5.4, "lower_mark_eV": -5.6, "upper_mark_eV": -5.2}}, "states_at_the_fermi_level_per_eV_per_atom": 0.67, "mean_states_per_eV_per_atom_in_ranges_from_the_fermi_level": {"−1.5 to 0 eV": 0.58, "−0.3 to 0 eV": 0.71, "0 to 0.3 eV": 0.61, "0 to 1.5 eV": 0.64}, "shares_at_the_fermi_level_percent": {"La 5d": 45, "La 4f": 4, "Ag 4d": 1, "the rest": 51}, "states_at_the_fermi_level_per_eV_per_atom_of_its_element": {"La 5d": 1.49, "La 4f": 0.12, "Ag 4d": 0.035}}, "ground_state": {"method": "r²SCAN", "program": "our DFT code", "energy_above_hull_meV_per_atom": 47, "magnetic_order": "antiferromagnetic"}, "notes_on_the_results": {"notes": ["Within 1.5 eV of the Fermi level the density of states, per eV and atom and averaged over about 0.1 eV, is highest (1.18) at the upper end of that range. Within 1.5 eV of the Fermi level it is lowest (0.39) at the lower end of that range.", "The rest of the states lies in shells that aren't named, such as most elements' outer s, or in no orbital, as between the atoms. At the Fermi level it is so large that the named shells are a poor description. Most metals' empty p shells aren't projected on, so their neighbours' counts and shares take in part of that weight.", "The remaining notes are on the crystal's structure and ground state.", "DFT often gives a metal weak moments that the real one lacks, so this one's may not be real."]}, "run_times": {"this_property": ["Our DFT code, r²SCAN single point with density of states, 4 runs (20 atoms, 630-point k-mesh for the density of states, spin-polarised): from 4.6 min (96 k-points) to 12 min (360 k-points) on 16 vCPUs (Intel Xeon), summing to 31 min."]}}